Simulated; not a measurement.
{"material": "amorphous Mg₀.₉Sr₀.₁O₁ on GaN", "family": "amorphous insulators on GaN and silicon carbide", "design": {"channel": "GaN", "host": "Mg", "guest": "Sr", "share": 0.1, "nitrogen": 0}, "what": "one cell of amorphous Mg₀.₉Sr₀.₁O₁", "formula": "Mg58Sr6O64", "method": "Quenched from the melt with the learned potential PET-MAD, which also gave the vibrations, and relaxed with its cell in r²SCAN (our DFT code). The gap with vibrations is from one snapshot, so its difference from the gap at rest is noisy. A gap is at Γ. It passes over one filled level for every 20 anions, and up to as many empty ones that are spread over fewer than ten atoms. The optical permittivity is from r²SCAN in VASP.", "check_against_measurements": {"summary": "Barriers for holes were compared with 18 photoemission values from three groups, mostly of simple oxides on GaN. A change of insulator within one group's values was 0.63 eV off, against 1.03 eV for predicting no change, but among the metal oxides alone it was hardly better than predicting no change. Barriers for electrons failed the same check (1.6 eV off, no better than no change), and oxynitrides, the interface's own dipole and the other properties are unchecked.", "properties": {"barrier for holes": {"bar": "missed, with an error in a change of 0.63 eV, where 0.5 was allowed and predicting no change gives 1.03", "least_change_taken_as_resolved": "0.65 eV"}}, "failed": {"barrier for electrons": "an error in a change of 1.63 eV, against a bar of 0.50 and 1.60 for predicting no change"}}, "known_limit": "Against 12 measured cases on GaN and SiC, ten of this method's conduction edges were within about 0.8 eV, as often high as low. MgO's was about 3 eV too low, and that of an oxide of Al and Ti 1.5 eV too high. So a change in the barrier for electrons between insulators was no better than predicting none.", "caveats": ["By our own rule, a cell is partly crystallised if its cations' strongest Bragg peak is over half a perfect crystal's. Glassy ones have 0.15 to 0.4 of it, and some lie between.", "The hybrid's gaps of these glasses can miss those of real films by about 2 eV either way. Silica's is 9.9 eV against a measured 8.9 (Afanas'ev and Stesmans, 2000), and MgO's barriers on GaN are 2.3 eV for holes and 0.1 for electrons, against a measured 1.2 and 2.8 (Supardan and colleagues, 2019)."], "quench_ps": 13.8, "partly_crystallised": false, "density_g_cm3": 3.058, "optical_permittivity_zz": 2.935, "gap_ev": {"r2scan": 3.217, "hse06": 4.162, "dielectric_dependent_pbe0": 5.727, "dielectric_dependent_pbe0_with_vibrations": 5.337}, "cations": {"Mg": {"anions_around": 4.448, "median_bond_angstrom": 2.013}, "Sr": {"anions_around": 5.667, "median_bond_angstrom": 2.529}}, "largest_force_left_ev_angstrom": 0.047, "structure_from_learned_potential": {"lattice_angstrom": [[11.72, 0.0, 0.0], [0.0, 11.72, 0.0], [0.0, 0.0, 11.72]], "sites_fractional": [["Mg", 0.7468, 0.9191, 0.7316], ["Mg", 0.5962, 0.1394, 0.8036], ["Mg", 0.645, 0.7239, 0.6208], ["O", 0.926, 0.6811, 0.9719], ["O", 0.0595, 0.9147, 0.009], ["O", 0.3007, 0.3428, 0.0276], ["Mg", 0.051, 0.3796, 0.6098], ["O", 0.6407, 0.0574, 0.2656], ["O", 0.5639, 0.9913, 0.878], ["O", 0.5736, 0.5418, 0.4033], ["Mg", 0.7076, 0.4087, 0.8841], ["Mg", 0.9463, 0.0663, 0.4137], ["O", 0.2692, 0.1521, 0.6133], ["O", 0.746, 0.0797, 0.7493], ["Mg", 0.9311, 0.5904, 0.2713], ["Mg", 0.9665, 0.5862, 0.5425], ["Mg", 0.1588, 0.1158, 0.2593], ["O", 0.3076, 0.6491, 0.6777], ["Mg", 0.7785, 0.3955, 0.1913], ["O", 0.5377, 0.4086, 0.8811], ["Mg", 0.2624, 0.481, 0.6332], ["Mg", 0.3597, 0.7702, 0.5638], ["O", 0.5419, 0.2019, 0.4415], ["Mg", 0.087, 0.4106, 0.3522], ["O", 0.2046, 0.1542, 0.8541], ["O", 0.7563, 0.5803, 0.2235], ["O", 0.7796, 0.9682, 0.028], ["Sr", 0.545, 0.619, 0.8631], ["Mg", 0.2904, 0.6809, 0.8526], ["O", 0.5098, 0.3781, 0.1558], ["O", 0.1259, 0.7144, 0.8432], ["Mg", 0.4555, 0.9924, 0.0046], ["O", 0.8979, 0.4269, 0.5601], ["Mg", 0.7921, 0.0945, 0.909], ["O", 0.0327, 0.3725, 0.9899], ["Mg", 0.0131, 0.0713, 0.0698], ["O", 0.3581, 0.5746, 0.9711], ["O", 0.0908, 0.5303, 0.6604], ["O", 0.9945, 0.7307, 0.1943], ["O", 0.9412, 0.0486, 0.2271], ["O", 0.0244, 0.2644, 0.7234], ["Mg", 0.4214, 0.2193, 0.5523], ["Mg", 0.29, 0.1706, 0.0121], ["O", 0.7886, 0.4398, 0.0277], ["Mg", 0.3655, 0.4264, 0.9034], ["Mg", 0.5599, 0.915, 0.2415], ["Mg", 0.8355, 0.3705, 0.4192], ["Mg", 0.4767, 0.5748, 0.5359], ["O", 0.9279, 0.4083, 0.2774], ["Mg", 0.1803, 0.9876, 0.8905], ["Mg", 0.9325, 0.2301, 0.2637], ["Mg", 0.7752, 0.0647, 0.1655], ["O", 0.0079, 0.764, 0.6168], ["O", 0.0563, 0.0805, 0.5372], ["Mg", 0.5838, 0.3738, 0.4663], ["Mg", 0.6851, 0.19, 0.356], ["O", 0.4774, 0.6247, 0.1834], ["O", 0.1588, 0.942, 0.2623], ["Mg", 0.8975, 0.8559, 0.9901], ["O", 0.7277, 0.8716, 0.5776], ["Sr", 0.4504, 0.1935, 0.2486], ["Mg", 0.9967, 0.8859, 0.2634], ["Mg", 0.286, 0.9542, 0.3723], ["O", 0.4587, 0.1542, 0.0445], ["O", 0.9506, 0.8978, 0.4221], ["O", 0.3209, 0.391, 0.7542], ["Mg", 0.7451, 0.5028, 0.6353], ["Mg", 0.8087, 0.6008, 0.0593], ["O", 0.2921, 0.9952, 0.0091], ["Mg", 0.1077, 0.1228, 0.6904], ["Mg", 0.0732, 0.9078, 0.5399], ["O", 0.6462, 0.787, 0.7826], ["O", 0.4804, 0.2139, 0.7125], ["O", 0.8407, 0.196, 0.4181], ["Mg", 0.5505, 0.2903, 0.0138], ["Mg", 0.3099, 0.4544, 0.4042], ["O", 0.8105, 0.2307, 0.1535], ["Mg", 0.0224, 0.8343, 0.7761], ["O", 0.1818, 0.3769, 0.4987], ["Mg", 0.8752, 0.2947, 0.0127], ["Mg", 0.2089, 0.9032, 0.1112], ["O", 0.6954, 0.7078, 1.0], ["Mg", 0.0801, 0.7274, 0.0319], ["Mg", 0.7009, 0.6487, 0.3815], ["Mg", 0.8632, 0.8027, 0.5237], ["O", 0.6698, 0.3551, 0.6124], ["Mg", 0.6202, 0.715, 0.1507], ["O", 0.4232, 0.916, 0.6453], ["Mg", 0.3942, 0.7255, 0.0586], ["Mg", 0.2783, 0.983, 0.6328], ["O", 0.4217, 0.4028, 0.5312], ["Mg", 0.1783, 0.1977, 0.4728], ["O", 0.7891, 0.5383, 0.798], ["Mg", 0.5183, 0.3846, 0.7039], ["O", 0.7964, 0.6448, 0.5227], ["O", 0.0746, 0.2322, 0.3428], ["O", 0.4254, 0.8821, 0.3335], ["Sr", 0.5634, 0.9498, 0.491], ["Mg", 0.067, 0.2466, 0.886], ["Sr", 0.1894, 0.6875, 0.303], ["O", 0.6905, 0.3604, 0.3317], ["Mg", 0.4745, 0.7119, 0.3503], ["O", 0.2329, 0.7425, 0.1022], ["O", 0.6968, 0.2392, 0.9182], ["O", 0.5282, 0.8587, 0.0896], ["O", 0.4116, 0.7838, 0.8938], ["O", 0.2305, 0.4452, 0.247], ["Mg", 0.3696, 0.4772, 0.1245], ["O", 0.5176, 0.741, 0.5173], ["O", 0.2899, 0.1233, 0.3648], ["O", 0.9416, 0.1526, 0.9454], ["Mg", 0.5802, 0.4922, 0.2482], ["O", 0.8683, 0.8534, 0.8248], ["O", 0.3395, 0.62, 0.4311], ["Mg", 0.6478, 0.8719, 0.9672], ["Sr", 0.8286, 0.2219, 0.6365], ["Mg", 0.1554, 0.3492, 0.1062], ["O", 0.5817, 0.5639, 0.6666], ["O", 0.1435, 0.1742, 0.107], ["Mg", 0.1451, 0.683, 0.6732], ["Mg", 0.493, 0.874, 0.7849], ["O", 0.2321, 0.8722, 0.5105], ["Mg", 0.3195, 0.2269, 0.7559], ["Mg", 0.7899, 0.7023, 0.8497], ["O", 0.1349, 0.9557, 0.7317], ["Sr", 0.9972, 0.5222, 0.853], ["O", 0.6362, 0.7793, 0.3029], ["O", 0.0404, 0.5763, 0.3944]]}, "structure_after_r2scan": {"lattice_angstrom": [[11.798, -0.29, -0.016], [-0.29, 11.465, 0.221], [-0.016, 0.221, 11.891]], "sites_fractional": [["Mg", 0.75, 0.9249, 0.7265], ["Mg", 0.5995, 0.1496, 0.8024], ["Mg", 0.6406, 0.7272, 0.6219], ["O", 0.9195, 0.6899, 0.9682], ["O", 0.0574, 0.9183, 0.0111], ["O", 0.3056, 0.3432, 0.0311], ["Mg", 0.0527, 0.3811, 0.6088], ["O", 0.6374, 0.054, 0.2642], ["O", 0.563, 0.9993, 0.8803], ["O", 0.5753, 0.5418, 0.4009], ["Mg", 0.7085, 0.4177, 0.8857], ["Mg", 0.9517, 0.0692, 0.4152], ["O", 0.2692, 0.1496, 0.6158], ["O", 0.7432, 0.0853, 0.7516], ["Mg", 0.9333, 0.5871, 0.2722], ["Mg", 0.9715, 0.5889, 0.5388], ["Mg", 0.1592, 0.1147, 0.263], ["O", 0.3065, 0.6634, 0.6891], ["Mg", 0.7771, 0.3932, 0.1891], ["O", 0.5382, 0.4101, 0.8839], ["Mg", 0.2609, 0.5007, 0.6319], ["Mg", 0.3653, 0.7687, 0.5626], ["O", 0.5497, 0.1822, 0.4488], ["Mg", 0.0881, 0.4066, 0.3525], ["O", 0.2027, 0.1609, 0.8567], ["O", 0.7554, 0.5791, 0.2245], ["O", 0.7745, 0.9653, 0.0275], ["Sr", 0.534, 0.6236, 0.8562], ["Mg", 0.2853, 0.6885, 0.8576], ["O", 0.5186, 0.3777, 0.1541], ["O", 0.1217, 0.7137, 0.845], ["Mg", 0.4518, 0.9911, 0.0004], ["O", 0.901, 0.4244, 0.5555], ["Mg", 0.7876, 0.0972, 0.9095], ["O", 0.0375, 0.3756, 0.9875], ["Mg", 0.0127, 0.0731, 0.0722], ["O", 0.3593, 0.5767, 0.9702], ["O", 0.0938, 0.536, 0.6571], ["O", 0.9928, 0.7284, 0.1915], ["O", 0.9377, 0.0443, 0.2239], ["O", 0.0252, 0.2606, 0.7227], ["Mg", 0.4287, 0.2052, 0.5575], ["Mg", 0.2917, 0.1707, 0.0156], ["O", 0.794, 0.4454, 0.0271], ["Mg", 0.3655, 0.4268, 0.9018], ["Mg", 0.5495, 0.9119, 0.2365], ["Mg", 0.838, 0.3704, 0.4155], ["Mg", 0.4838, 0.5647, 0.5315], ["O", 0.9292, 0.4069, 0.2747], ["Mg", 0.1785, 0.9888, 0.8941], ["Mg", 0.9305, 0.2277, 0.2615], ["Mg", 0.7729, 0.0578, 0.1652], ["O", 0.0036, 0.7641, 0.621], ["O", 0.0538, 0.0769, 0.5438], ["Mg", 0.5891, 0.3632, 0.4684], ["Mg", 0.6877, 0.1843, 0.3543], ["O", 0.47, 0.6202, 0.1886], ["O", 0.1591, 0.9374, 0.2654], ["Mg", 0.8948, 0.8642, 0.9846], ["O", 0.7331, 0.8757, 0.5759], ["Sr", 0.4552, 0.1907, 0.2525], ["Mg", 0.9946, 0.8812, 0.2651], ["Mg", 0.2848, 0.9498, 0.3762], ["O", 0.4586, 0.1512, 0.0542], ["O", 0.9535, 0.8955, 0.4207], ["O", 0.3305, 0.4038, 0.7474], ["Mg", 0.746, 0.505, 0.6322], ["Mg", 0.8062, 0.6085, 0.0635], ["O", 0.2905, 0.9949, 0.0086], ["Mg", 0.109, 0.1201, 0.6925], ["Mg", 0.0739, 0.9059, 0.5363], ["O", 0.6417, 0.7936, 0.7795], ["O", 0.4762, 0.2146, 0.7192], ["O", 0.8406, 0.1918, 0.4165], ["Mg", 0.5533, 0.2902, 0.0157], ["Mg", 0.3119, 0.4405, 0.4091], ["O", 0.8075, 0.2295, 0.1548], ["Mg", 0.0187, 0.8322, 0.7769], ["O", 0.1784, 0.3728, 0.499], ["Mg", 0.8737, 0.297, 0.0127], ["Mg", 0.2048, 0.9043, 0.1149], ["O", 0.6867, 0.7051, 0.9981], ["Mg", 0.0724, 0.7307, 0.0339], ["Mg", 0.705, 0.6525, 0.3771], ["Mg", 0.8632, 0.803, 0.5273], ["O", 0.6702, 0.3523, 0.6142], ["Mg", 0.6131, 0.7149, 0.1477], ["O", 0.4306, 0.9246, 0.6353], ["Mg", 0.3893, 0.7286, 0.057], ["Mg", 0.2805, 0.9781, 0.6377], ["O", 0.4299, 0.3843, 0.5209], ["Mg", 0.1789, 0.1946, 0.4761], ["O", 0.7894, 0.5454, 0.791], ["Mg", 0.5194, 0.3866, 0.7047], ["O", 0.7992, 0.6423, 0.5157], ["O", 0.07, 0.2209, 0.3454], ["O", 0.4163, 0.8717, 0.3313], ["Sr", 0.5716, 0.9518, 0.4799], ["Mg", 0.0654, 0.2491, 0.8835], ["Sr", 0.1995, 0.6787, 0.2989], ["O", 0.6906, 0.3578, 0.333], ["Mg", 0.4773, 0.7035, 0.3517], ["O", 0.2281, 0.7413, 0.099], ["O", 0.7005, 0.2448, 0.919], ["O", 0.5231, 0.8556, 0.0879], ["O", 0.4092, 0.7967, 0.8933], ["O", 0.2323, 0.4414, 0.25], ["Mg", 0.3779, 0.4754, 0.1242], ["O", 0.5193, 0.7393, 0.5144], ["O", 0.2889, 0.1232, 0.3689], ["O", 0.9382, 0.1544, 0.9506], ["Mg", 0.5861, 0.4885, 0.2521], ["O", 0.8682, 0.8625, 0.8211], ["O", 0.3364, 0.606, 0.4497], ["Mg", 0.6403, 0.8732, 0.9646], ["Sr", 0.8312, 0.2219, 0.6313], ["Mg", 0.1594, 0.3493, 0.1028], ["O", 0.5807, 0.5607, 0.6655], ["O", 0.1469, 0.1722, 0.1107], ["Mg", 0.1471, 0.6957, 0.6748], ["Mg", 0.4935, 0.8867, 0.7797], ["O", 0.2306, 0.8664, 0.5182], ["Mg", 0.3165, 0.2345, 0.7508], ["Mg", 0.7851, 0.7062, 0.8503], ["O", 0.1406, 0.9526, 0.7381], ["Sr", 0.9926, 0.5301, 0.8523], ["O", 0.6338, 0.7798, 0.2964], ["O", 0.0434, 0.5749, 0.3927]]}, "run_times": ["r²SCAN and HSE06 on the channel's crystal in our DFT code (4 atoms): 11 s on 16 vCPUs (Intel Xeon).", "melt, quench and vibrations of the glass with PET-MAD, 6 runs (128 atoms): 2,648 to 3,063 s each on 4 vCPUs (AMD EPYC).", "r²SCAN relaxation of the glass in our DFT code, 6 runs (128 atoms): 119 to 839 s each on 16 vCPUs (AMD EPYC, Intel Xeon).", "levels of the glass in our DFT code, once with HSE06 and twice with dielectric-dependent PBE0, 6 runs (128 atoms): 311 to 452 s each on 16 vCPUs (AMD EPYC).", "melt and quench of the insulator on the channel with PET-MAD, 10 runs (311 atoms): 1,602 to 6,349 s each on 16 vCPUs (AMD EPYC).", "r²SCAN relaxation of the stack in our DFT code, 10 runs (401 atoms): 277 to 1,427 s each on 16 vCPUs (AMD EPYC, Intel Xeon)."]}